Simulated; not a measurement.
{"material": "amorphous NbScO₄ on GaN", "family": "amorphous insulators on GaN and silicon carbide", "design": {"channel": "GaN", "host": "Sc", "guest": "Nb", "share": 0.5, "nitrogen": 0}, "what": "one periodic stack of amorphous NbScO₄ and GaN(0001), with two interfaces", "formula": "Ga120Nb18Sc18H18N120O81", "method": "Quenched from the melt with the learned potential PET-MAD, and partly relaxed in r²SCAN with the channel's inner planes held. The barriers use this stack's line-up, HSE06 edges for the channel, and dielectric-dependent PBE0 edges for the vibrating glass. The channel is two mirrored halves, whose backs are capped with hydrogen and face each other across a gap.", "check_against_measurements": {"summary": "Barriers for holes were compared with 18 photoemission values from three groups, mostly of simple oxides on GaN. A change of insulator within one group's values was 0.63 eV off, against 1.03 eV for predicting no change, but among the metal oxides alone it was hardly better than predicting no change. Barriers for electrons failed the same check (1.6 eV off, no better than no change), and oxynitrides, the interface's own dipole and the other properties are unchecked.", "properties": {"barrier for holes": {"bar": "missed, with an error in a change of 0.63 eV, where 0.5 was allowed and predicting no change gives 1.03", "least_change_taken_as_resolved": "0.65 eV"}}, "failed": {"barrier for electrons": "an error in a change of 1.63 eV, against a bar of 0.50 and 1.60 for predicting no change"}}, "known_limit": "Against 12 measured cases on GaN and SiC, ten of this method's conduction edges were within about 0.8 eV, as often high as low. MgO's was about 3 eV too low, and that of an oxide of Al and Ti 1.5 eV too high. So a change in the barrier for electrons between insulators was no better than predicting none.", "caveats": ["By our own rule, a cell is partly crystallised if its cations' strongest Bragg peak is over half a perfect crystal's. Glassy ones have 0.15 to 0.4 of it, and some lie between.", "The hybrid's gaps of these glasses can miss those of real films by about 2 eV either way. Silica's is 9.9 eV against a measured 8.9 (Afanas'ev and Stesmans, 2000), and MgO's barriers on GaN are 2.3 eV for holes and 0.1 for electrons, against a measured 1.2 and 2.8 (Supardan and colleagues, 2019)."], "quench_ps": 14.1, "partly_crystallised": false, "strongest_bragg_peak_of_the_cations": 0.473, "barriers_ev": {"electrons": 1.787, "holes": 0.59}, "r2scan_gap_at_one_k_point_ev": 1.932, "largest_force_left_ev_angstrom": 0.081, "structure_from_learned_potential": {"lattice_angstrom": [[9.567, 5.524, 0.0], [-9.567, 5.524, 0.0], [0.0, 0.0, 50.704]], "sites_fractional": [["Ga", 0.0013, 0.5005, 0.555], ["Ga", 0.1703, 0.8333, 0.5538], ["Ga", 0.0025, 0.0008, 0.5522], ["Ga", 0.167, 0.3314, 0.553], ["Ga", 0.333, 0.6657, 0.5537], ["Ga", 0.3328, 0.1658, 0.5534], ["Ga", 0.502, 0.5006, 0.5526], ["Ga", 0.6678, 0.8301, 0.5534], ["Ga", 0.498, 0.9973, 0.5516], ["Ga", 0.6669, 0.3358, 0.5523], ["Ga", 0.8349, 0.6674, 0.5525], ["Ga", 0.8368, 0.1663, 0.5515], ["N", 0.1673, 0.6656, 0.541], ["N", 0.3335, 0.9993, 0.5405], ["N", 0.1659, 0.1664, 0.54], ["N", 0.3327, 0.4997, 0.5408], ["N", 0.5011, 0.8315, 0.5411], ["N", 0.5009, 0.3333, 0.5403], ["N", 0.6686, 0.6656, 0.54], ["N", 0.8328, 0.9981, 0.5405], ["N", 0.6675, 0.1661, 0.5409], ["N", 0.8357, 0.5004, 0.5411], ["N", 0.0045, 0.8345, 0.5409], ["N", 0.0011, 0.3348, 0.541], ["Ga", 0.1667, 0.6664, 0.5024], ["Ga", 0.3327, 0.9999, 0.502], ["Ga", 0.1667, 0.1669, 0.5018], ["Ga", 0.3331, 0.5001, 0.5022], ["Ga", 0.5001, 0.8325, 0.5022], ["Ga", 0.4999, 0.3333, 0.502], ["Ga", 0.6669, 0.6664, 0.5018], ["Ga", 0.8331, 0.9993, 0.5019], ["Ga", 0.6667, 0.1667, 0.5019], ["Ga", 0.8342, 0.5002, 0.5023], ["Ga", 0.0011, 0.8336, 0.5022], ["Ga", 0.0008, 0.3344, 0.5022], ["N", 0.0, 0.5, 0.4895], ["N", 0.1667, 0.8333, 0.4895], ["N", 0.0, 0.0, 0.4895], ["N", 0.1667, 0.3333, 0.4895], ["N", 0.3333, 0.6667, 0.4895], ["N", 0.3333, 0.1667, 0.4895], ["N", 0.5, 0.5, 0.4895], ["N", 0.6667, 0.8333, 0.4895], ["N", 0.5, 0.0, 0.4895], ["N", 0.6667, 0.3333, 0.4895], ["N", 0.8333, 0.6667, 0.4895], ["N", 0.8333, 0.1667, 0.4895], ["Ga", 0.0, 0.5, 0.4509], ["Ga", 0.1667, 0.8333, 0.4509], ["Ga", 0.0, 0.0, 0.4509], ["Ga", 0.1667, 0.3333, 0.4509], ["Ga", 0.3333, 0.6667, 0.4509], ["Ga", 0.3333, 0.1667, 0.4509], ["Ga", 0.5, 0.5, 0.4509], ["Ga", 0.6667, 0.8333, 0.4509], ["Ga", 0.5, 0.0, 0.4509], ["Ga", 0.6667, 0.3333, 0.4509], ["Ga", 0.8333, 0.6667, 0.4509], ["Ga", 0.8333, 0.1667, 0.4509], ["N", 0.1667, 0.6667, 0.4383], ["N", 0.3333, 1.0, 0.4383], ["N", 0.1667, 0.1667, 0.4383], ["N", 0.3333, 0.5, 0.4383], ["N", 0.5, 0.8333, 0.4383], ["N", 0.5, 0.3333, 0.4383], ["N", 0.6667, 0.6667, 0.4383], ["N", 0.8333, 1.0, 0.4383], ["N", 0.6667, 0.1667, 0.4383], ["N", 0.8333, 0.5, 0.4383], ["N", 0.0, 0.8333, 0.4383], ["N", 1.0, 0.3333, 0.4383], ["Ga", 0.1667, 0.6667, 0.3997], ["Ga", 0.3333, 1.0, 0.3997], ["Ga", 0.1667, 0.1667, 0.3997], ["Ga", 0.3333, 0.5, 0.3997], ["Ga", 0.5, 0.8333, 0.3997], ["Ga", 0.5, 0.3333, 0.3997], ["Ga", 0.6667, 0.6667, 0.3997], ["Ga", 0.8333, 1.0, 0.3997], ["Ga", 0.6667, 0.1667, 0.3997], ["Ga", 0.8333, 0.5, 0.3997], ["Ga", 0.0, 0.8333, 0.3997], ["Ga", 1.0, 0.3333, 0.3997], ["N", 0.0, 0.5, 0.3871], ["N", 0.1667, 0.8333, 0.3871], ["N", 0.0, 0.0, 0.3871], ["N", 0.1667, 0.3333, 0.3871], ["N", 0.3333, 0.6667, 0.3871], ["N", 0.3333, 0.1667, 0.3871], ["N", 0.5, 0.5, 0.3871], ["N", 0.6667, 0.8333, 0.3871], ["N", 0.5, 0.0, 0.3871], ["N", 0.6667, 0.3333, 0.3871], ["N", 0.8333, 0.6667, 0.3871], ["N", 0.8333, 0.1667, 0.3871], ["Ga", 0.0, 0.5, 0.3485], ["Ga", 0.1667, 0.8333, 0.3485], ["Ga", 0.0, 0.0, 0.3485], ["Ga", 0.1667, 0.3333, 0.3485], ["Ga", 0.3333, 0.6667, 0.3485], ["Ga", 0.3333, 0.1667, 0.3485], ["Ga", 0.5, 0.5, 0.3485], ["Ga", 0.6667, 0.8333, 0.3485], ["Ga", 0.5, 0.0, 0.3485], ["Ga", 0.6667, 0.3333, 0.3485], ["Ga", 0.8333, 0.6667, 0.3485], ["Ga", 0.8333, 0.1667, 0.3485], ["N", 0.1667, 0.6667, 0.3358], ["N", 0.3333, 1.0, 0.3358], ["N", 0.1667, 0.1667, 0.3358], ["N", 0.3333, 0.5, 0.3358], ["N", 0.5, 0.8333, 0.3358], ["N", 0.5, 0.3333, 0.3358], ["N", 0.6667, 0.6667, 0.3358], ["N", 0.8333, 1.0, 0.3358], ["N", 0.6667, 0.1667, 0.3358], ["N", 0.8333, 0.5, 0.3358], ["N", 0.0, 0.8333, 0.3358], ["N", 1.0, 0.3333, 0.3358], ["H", 0.3333, 1.0, 0.3157], ["H", 0.1667, 0.1667, 0.3157], ["H", 0.3333, 0.5, 0.3157], ["H", 0.5, 0.8333, 0.3157], ["H", 0.6667, 0.6667, 0.3157], ["H", 0.6667, 0.1667, 0.3157], ["H", 0.8333, 0.5, 0.3157], ["H", 0.0, 0.8333, 0.3157], ["H", 1.0, 0.3333, 0.3157], ["Ga", 0.0027, 0.5027, 0.0006], ["Ga", 0.1698, 0.8363, 0.9988], ["Ga", 0.0041, 0.0041, 0.0004], ["Ga", 0.1685, 0.3356, 0.9982], ["Ga", 0.3375, 0.6696, 0.9994], ["Ga", 0.3351, 0.1706, 0.9989], ["Ga", 0.5029, 0.5024, 0.0014], ["Ga", 0.6683, 0.8368, 0.001], ["Ga", 0.5032, 0.004, 0.9994], ["Ga", 0.6707, 0.3363, 0.0021], ["Ga", 0.8381, 0.6695, 0.0019], ["Ga", 0.8363, 0.1694, 0.0011], ["N", 0.17, 0.6704, 0.0122], ["N", 0.3356, 0.0036, 0.0114], ["N", 0.17, 0.1701, 0.0124], ["N", 0.3349, 0.5019, 0.0122], ["N", 0.5013, 0.8376, 0.0128], ["N", 0.5013, 0.3337, 0.0129], ["N", 0.6705, 0.6699, 0.0133], ["N", 0.8373, 0.0028, 0.0126], ["N", 0.6682, 0.1677, 0.0133], ["N", 0.8368, 0.5028, 0.0136], ["N", 0.0047, 0.8373, 0.0128], ["N", 0.0029, 0.3364, 0.0124], ["Ga", 0.1675, 0.6677, 0.0508], ["Ga", 0.3337, 0.0006, 0.0505], ["Ga", 0.1676, 0.1676, 0.0509], ["Ga", 0.3329, 0.5001, 0.0508], ["Ga", 0.4998, 0.8339, 0.0511], ["Ga", 0.4996, 0.3328, 0.0514], ["Ga", 0.6671, 0.667, 0.0516], ["Ga", 0.8341, 0.0003, 0.0513], ["Ga", 0.6664, 0.1661, 0.0515], ["Ga", 0.8341, 0.5004, 0.0518], ["Ga", 0.0013, 0.8343, 0.0513], ["Ga", 0.0009, 0.3339, 0.051], ["N", 0.0, 0.5, 0.0638], ["N", 0.1667, 0.8333, 0.0638], ["N", 0.0, 0.0, 0.0638], ["N", 0.1667, 0.3333, 0.0638], ["N", 0.3333, 0.6667, 0.0638], ["N", 0.3333, 0.1667, 0.0638], ["N", 0.5, 0.5, 0.0638], ["N", 0.6667, 0.8333, 0.0638], ["N", 0.5, 0.0, 0.0638], ["N", 0.6667, 0.3333, 0.0638], ["N", 0.8333, 0.6667, 0.0638], ["N", 0.8333, 0.1667, 0.0638], ["Ga", 0.0, 0.5, 0.1024], ["Ga", 0.1667, 0.8333, 0.1024], ["Ga", 0.0, 0.0, 0.1024], ["Ga", 0.1667, 0.3333, 0.1024], ["Ga", 0.3333, 0.6667, 0.1024], ["Ga", 0.3333, 0.1667, 0.1024], ["Ga", 0.5, 0.5, 0.1024], ["Ga", 0.6667, 0.8333, 0.1024], ["Ga", 0.5, 0.0, 0.1024], ["Ga", 0.6667, 0.3333, 0.1024], ["Ga", 0.8333, 0.6667, 0.1024], ["Ga", 0.8333, 0.1667, 0.1024], ["N", 0.1667, 0.6667, 0.1151], ["N", 0.3333, 1.0, 0.1151], ["N", 0.1667, 0.1667, 0.1151], ["N", 0.3333, 0.5, 0.1151], ["N", 0.5, 0.8333, 0.1151], ["N", 0.5, 0.3333, 0.1151], ["N", 0.6667, 0.6667, 0.1151], ["N", 0.8333, 1.0, 0.1151], ["N", 0.6667, 0.1667, 0.1151], ["N", 0.8333, 0.5, 0.1151], ["N", 0.0, 0.8333, 0.1151], ["N", 1.0, 0.3333, 0.1151], ["Ga", 0.1667, 0.6667, 0.1537], ["Ga", 0.3333, 1.0, 0.1537], ["Ga", 0.1667, 0.1667, 0.1537], ["Ga", 0.3333, 0.5, 0.1537], ["Ga", 0.5, 0.8333, 0.1537], ["Ga", 0.5, 0.3333, 0.1537], ["Ga", 0.6667, 0.6667, 0.1537], ["Ga", 0.8333, 1.0, 0.1537], ["Ga", 0.6667, 0.1667, 0.1537], ["Ga", 0.8333, 0.5, 0.1537], ["Ga", 0.0, 0.8333, 0.1537], ["Ga", 1.0, 0.3333, 0.1537], ["N", 0.0, 0.5, 0.1663], ["N", 0.1667, 0.8333, 0.1663], ["N", 0.0, 0.0, 0.1663], ["N", 0.1667, 0.3333, 0.1663], ["N", 0.3333, 0.6667, 0.1663], ["N", 0.3333, 0.1667, 0.1663], ["N", 0.5, 0.5, 0.1663], ["N", 0.6667, 0.8333, 0.1663], ["N", 0.5, 0.0, 0.1663], ["N", 0.6667, 0.3333, 0.1663], ["N", 0.8333, 0.6667, 0.1663], ["N", 0.8333, 0.1667, 0.1663], ["Ga", 0.0, 0.5, 0.2049], ["Ga", 0.1667, 0.8333, 0.2049], ["Ga", 0.0, 0.0, 0.2049], ["Ga", 0.1667, 0.3333, 0.2049], ["Ga", 0.3333, 0.6667, 0.2049], ["Ga", 0.3333, 0.1667, 0.2049], ["Ga", 0.5, 0.5, 0.2049], ["Ga", 0.6667, 0.8333, 0.2049], ["Ga", 0.5, 0.0, 0.2049], ["Ga", 0.6667, 0.3333, 0.2049], ["Ga", 0.8333, 0.6667, 0.2049], ["Ga", 0.8333, 0.1667, 0.2049], ["N", 0.1667, 0.6667, 0.2175], ["N", 0.3333, 1.0, 0.2175], ["N", 0.1667, 0.1667, 0.2175], ["N", 0.3333, 0.5, 0.2175], ["N", 0.5, 0.8333, 0.2175], ["N", 0.5, 0.3333, 0.2175], ["N", 0.6667, 0.6667, 0.2175], ["N", 0.8333, 1.0, 0.2175], ["N", 0.6667, 0.1667, 0.2175], ["N", 0.8333, 0.5, 0.2175], ["N", 0.0, 0.8333, 0.2175], ["N", 1.0, 0.3333, 0.2175], ["H", 0.3333, 1.0, 0.2376], ["H", 0.1667, 0.1667, 0.2376], ["H", 0.3333, 0.5, 0.2376], ["H", 0.5, 0.8333, 0.2376], ["H", 0.6667, 0.6667, 0.2376], ["H", 0.6667, 0.1667, 0.2376], ["H", 0.8333, 0.5, 0.2376], ["H", 0.0, 0.8333, 0.2376], ["H", 1.0, 0.3333, 0.2376], ["O", 0.5142, 0.8441, 0.8821], ["Sc", 0.6806, 0.6833, 0.9446], ["O", 0.8243, 0.3494, 0.923], ["O", 0.4871, 0.8241, 0.6319], ["Sc", 0.1751, 0.2076, 0.9371], ["O", 0.5283, 0.5003, 0.9653], ["O", 0.1571, 0.32, 0.9629], ["Nb", 0.8835, 0.9567, 0.6982], ["O", 0.674, 0.8047, 0.5895], ["O", 0.9784, 0.9973, 0.589], ["O", 0.1834, 0.0753, 0.8091], ["O", 0.3397, 0.6752, 0.591], ["Nb", 0.6717, 0.8029, 0.8851], ["O", 0.9989, 0.5202, 0.964], ["Sc", 0.3448, 0.0062, 0.9308], ["O", 0.6185, 0.6151, 0.7738], ["O", 0.3885, 0.3655, 0.7993], ["Nb", 0.0157, 0.8606, 0.941], ["O", 0.457, 0.6958, 0.8129], ["O", 0.507, 0.0044, 0.5895], ["O", 0.8136, 0.9581, 0.8031], ["O", 0.9727, 0.086, 0.8449], ["Nb", 0.545, 0.4277, 0.7778], ["Sc", 0.5044, 0.8334, 0.9408], ["O", 0.6826, 0.6999, 0.6365], ["O", 0.4973, 0.3617, 0.7431], ["O", 0.8399, 0.9905, 0.6315], ["Nb", 0.3379, 0.1366, 0.6499], ["O", 0.3207, 0.1744, 0.5882], ["O", 0.3347, 0.4922, 0.6303], ["O", 0.1117, 0.2248, 0.8994], ["Nb", 0.6927, 0.1834, 0.9424], ["O", 0.6634, 0.3756, 0.7958], ["O", 0.0607, 0.396, 0.8626], ["O", 0.6768, 0.8271, 0.8462], ["O", 0.6123, 0.57, 0.829], ["Sc", 0.9864, 0.6516, 0.6144], ["O", 0.2879, 0.3317, 0.8509], ["O", 0.3991, 0.0326, 0.8892], ["O", 0.684, 0.2308, 0.8675], ["O", 0.0141, 0.5127, 0.5914], ["Nb", 0.8583, 0.515, 0.94], ["O", 0.1669, 0.8464, 0.9617], ["O", 0.3616, 0.587, 0.8613], ["O", 0.5693, 0.7208, 0.9184], ["O", 0.3362, 0.9701, 0.6382], ["O", 0.3168, 0.3981, 0.6916], ["Nb", 0.5612, 0.0505, 0.8799], ["Nb", 0.5019, 0.3512, 0.9403], ["O", 0.0451, 0.3237, 0.638], ["Nb", 0.6683, 0.165, 0.6031], ["O", 0.4888, 0.2171, 0.8344], ["O", 0.8801, 0.7853, 0.685], ["Nb", 0.3001, 0.1778, 0.8363], ["Sc", 0.5005, 0.6558, 0.6133], ["O", 0.9525, 0.8364, 0.8567], ["O", 0.6407, 0.0432, 0.9162], ["O", 0.6326, 0.5047, 0.6831], ["Sc", 0.0024, 0.1655, 0.6142], ["Sc", 0.6702, 0.7528, 0.8043], ["O", 0.4754, 0.2844, 0.6338], ["Nb", 0.8474, 0.8402, 0.6106], ["Nb", 0.3223, 0.8229, 0.6161], ["O", 0.1944, 0.5208, 0.9106], ["Sc", 0.0263, 0.0355, 0.8789], ["O", 0.8528, 0.6757, 0.9648], ["Nb", 0.7693, 0.6349, 0.6623], ["Nb", 0.6932, 0.3118, 0.8309], ["O", 0.8198, 0.9764, 0.8893], ["Sc", 0.3518, 0.3346, 0.6085], ["Sc", 0.1631, 0.4864, 0.6143], ["O", 0.5151, 0.0184, 0.9621], ["O", 0.3779, 0.1739, 0.6846], ["O", 0.6699, 0.1383, 0.6383], ["O", 0.8868, 0.9583, 0.7319], ["O", 0.7794, 0.223, 0.8183], ["O", 0.966, 0.8139, 0.6322], ["O", 0.4921, 0.5047, 0.5886], ["O", 0.3442, 0.1903, 0.9615], ["O", 0.2086, 0.0627, 0.8631], ["Sc", 0.6675, 0.9606, 0.6506], ["O", 0.1572, 0.324, 0.59], ["O", 0.8115, 0.1645, 0.9649], ["Sc", 0.1644, 0.3025, 0.6681], ["O", 0.856, 0.8125, 0.9221], ["O", 0.5618, 0.9887, 0.843], ["O", 0.1959, 0.181, 0.6387], ["O", 0.1527, 0.9999, 0.9192], ["O", 0.3346, 0.8285, 0.9239], ["O", 0.1754, 0.671, 0.6323], ["Sc", 0.7842, 0.05, 0.8331], ["Sc", 0.9844, 0.9495, 0.8199], ["O", 0.1916, 0.8232, 0.5904], ["O", 0.8587, 0.6919, 0.5888], ["O", 0.3424, 0.6828, 0.9633], ["O", 0.8199, 0.4981, 0.844], ["O", 0.6838, 0.5029, 0.9266], ["O", 0.0276, 0.1282, 0.6855], ["O", 0.3713, 0.3467, 0.919], ["O", 0.0188, 0.001, 0.9634], ["O", 0.5291, 0.2039, 0.9265], ["O", 0.002, 0.6675, 0.9229], ["Nb", 0.1962, 0.4152, 0.8816], ["O", 0.712, 0.9394, 0.686], ["Sc", 0.4116, 0.5045, 0.8291], ["Sc", 0.4593, 0.3652, 0.7045], ["Sc", 0.186, 0.645, 0.9375], ["O", 0.6744, 0.3215, 0.5893], ["O", 0.6529, 0.8231, 0.9652], ["O", 0.8302, 0.1656, 0.5896], ["O", 0.8503, 0.7428, 0.8117], ["Nb", 0.4243, 0.7755, 0.8447], ["O", 0.702, 0.6487, 0.8785], ["Nb", 0.8, 0.6582, 0.8465], ["O", 0.2714, 0.7774, 0.8404], ["O", 0.6876, 0.343, 0.9654], ["O", 0.851, 0.5489, 0.6445]]}, "structure_after_r2scan": {"lattice_angstrom": [[9.567, 5.524, 0.0], [-9.567, 5.524, 0.0], [0.0, 0.0, 50.704]], "sites_fractional": [["Ga", 0.0005, 0.5004, 0.5552], ["Ga", 0.1688, 0.8327, 0.5538], ["Ga", 0.0012, 0.0001, 0.5527], ["Ga", 0.1657, 0.3314, 0.5534], ["Ga", 0.3318, 0.6654, 0.5537], ["Ga", 0.3315, 0.1657, 0.554], ["Ga", 0.501, 0.5, 0.5528], ["Ga", 0.6672, 0.83, 0.5533], ["Ga", 0.4969, 0.9967, 0.5518], ["Ga", 0.6658, 0.3354, 0.5528], ["Ga", 0.834, 0.6673, 0.5528], ["Ga", 0.8355, 0.166, 0.5518], ["N", 0.1662, 0.6654, 0.5409], ["N", 0.3327, 0.9996, 0.5407], ["N", 0.1646, 0.1661, 0.5403], ["N", 0.3317, 0.4993, 0.5409], ["N", 0.5005, 0.8313, 0.541], ["N", 0.4999, 0.3327, 0.5405], ["N", 0.668, 0.6654, 0.5401], ["N", 0.8324, 0.9982, 0.5405], ["N", 0.6665, 0.1659, 0.541], ["N", 0.8346, 0.5002, 0.5413], ["N", 0.0033, 0.8344, 0.541], ["N", 0.0, 0.3345, 0.5411], ["Ga", 0.1665, 0.6664, 0.5025], ["Ga", 0.3326, 0.0001, 0.5022], ["Ga", 0.1665, 0.1669, 0.5021], ["Ga", 0.3329, 0.4999, 0.5024], ["Ga", 0.5, 0.8325, 0.5022], ["Ga", 0.4998, 0.3332, 0.5022], ["Ga", 0.6668, 0.6663, 0.5019], ["Ga", 0.8331, 0.9994, 0.502], ["Ga", 0.6666, 0.1668, 0.5021], ["Ga", 0.834, 0.5002, 0.5025], ["Ga", 0.0009, 0.8337, 0.5023], ["Ga", 0.0008, 0.3345, 0.5024], ["N", 0.0, 0.5, 0.4895], ["N", 0.1667, 0.8333, 0.4895], ["N", 0.0, 0.0, 0.4895], ["N", 0.1667, 0.3333, 0.4895], ["N", 0.3333, 0.6667, 0.4895], ["N", 0.3333, 0.1667, 0.4895], ["N", 0.5, 0.5, 0.4895], ["N", 0.6667, 0.8333, 0.4895], ["N", 0.5, 0.0, 0.4895], ["N", 0.6667, 0.3333, 0.4895], ["N", 0.8333, 0.6667, 0.4895], ["N", 0.8333, 0.1667, 0.4895], ["Ga", 0.0, 0.5, 0.4509], ["Ga", 0.1667, 0.8333, 0.4509], ["Ga", 0.0, 0.0, 0.4509], ["Ga", 0.1667, 0.3333, 0.4509], ["Ga", 0.3333, 0.6667, 0.4509], ["Ga", 0.3333, 0.1667, 0.4509], ["Ga", 0.5, 0.5, 0.4509], ["Ga", 0.6667, 0.8333, 0.4509], ["Ga", 0.5, 0.0, 0.4509], ["Ga", 0.6667, 0.3333, 0.4509], ["Ga", 0.8333, 0.6667, 0.4509], ["Ga", 0.8333, 0.1667, 0.4509], ["N", 0.1667, 0.6667, 0.4383], ["N", 0.3333, 1.0, 0.4383], ["N", 0.1667, 0.1667, 0.4383], ["N", 0.3333, 0.5, 0.4383], ["N", 0.5, 0.8333, 0.4383], ["N", 0.5, 0.3333, 0.4383], ["N", 0.6667, 0.6667, 0.4383], ["N", 0.8333, 1.0, 0.4383], ["N", 0.6667, 0.1667, 0.4383], ["N", 0.8333, 0.5, 0.4383], ["N", 0.0, 0.8333, 0.4383], ["N", 1.0, 0.3333, 0.4383], ["Ga", 0.1667, 0.6667, 0.3997], ["Ga", 0.3333, 1.0, 0.3997], ["Ga", 0.1667, 0.1667, 0.3997], ["Ga", 0.3333, 0.5, 0.3997], ["Ga", 0.5, 0.8333, 0.3997], ["Ga", 0.5, 0.3333, 0.3997], ["Ga", 0.6667, 0.6667, 0.3997], ["Ga", 0.8333, 1.0, 0.3997], ["Ga", 0.6667, 0.1667, 0.3997], ["Ga", 0.8333, 0.5, 0.3997], ["Ga", 0.0, 0.8333, 0.3997], ["Ga", 1.0, 0.3333, 0.3997], ["N", 0.0, 0.5, 0.3871], ["N", 0.1667, 0.8333, 0.3871], ["N", 0.0, 0.0, 0.3871], ["N", 0.1667, 0.3333, 0.3871], ["N", 0.3333, 0.6667, 0.3871], ["N", 0.3333, 0.1667, 0.3871], ["N", 0.5, 0.5, 0.3871], ["N", 0.6667, 0.8333, 0.3871], ["N", 0.5, 0.0, 0.3871], ["N", 0.6667, 0.3333, 0.3871], ["N", 0.8333, 0.6667, 0.3871], ["N", 0.8333, 0.1667, 0.3871], ["Ga", 0.0, 0.5, 0.3485], ["Ga", 0.1667, 0.8333, 0.3485], ["Ga", 0.0, 0.0, 0.3485], ["Ga", 0.1667, 0.3333, 0.3485], ["Ga", 0.3333, 0.6667, 0.3485], ["Ga", 0.3333, 0.1667, 0.3485], ["Ga", 0.5, 0.5, 0.3485], ["Ga", 0.6667, 0.8333, 0.3485], ["Ga", 0.5, 0.0, 0.3485], ["Ga", 0.6667, 0.3333, 0.3485], ["Ga", 0.8333, 0.6667, 0.3485], ["Ga", 0.8333, 0.1667, 0.3485], ["N", 0.1667, 0.6667, 0.3358], ["N", 0.3333, 1.0, 0.3358], ["N", 0.1667, 0.1667, 0.3358], ["N", 0.3333, 0.5, 0.3358], ["N", 0.5, 0.8333, 0.3358], ["N", 0.5, 0.3333, 0.3358], ["N", 0.6667, 0.6667, 0.3358], ["N", 0.8333, 1.0, 0.3358], ["N", 0.6667, 0.1667, 0.3358], ["N", 0.8333, 0.5, 0.3358], ["N", 0.0, 0.8333, 0.3358], ["N", 1.0, 0.3333, 0.3358], ["H", 0.3333, 1.0, 0.3157], ["H", 0.1667, 0.1667, 0.3157], ["H", 0.3333, 0.5, 0.3157], ["H", 0.5, 0.8333, 0.3157], ["H", 0.6667, 0.6667, 0.3157], ["H", 0.6667, 0.1667, 0.3157], ["H", 0.8333, 0.5, 0.3157], ["H", 0.0, 0.8333, 0.3157], ["H", 1.0, 0.3333, 0.3157], ["Ga", 0.9993, 0.5005, 0.0003], ["Ga", 0.1664, 0.8342, 0.999], ["Ga", 0.0007, 0.0014, 0.0002], ["Ga", 0.1647, 0.3317, 0.9979], ["Ga", 0.333, 0.6664, 0.9995], ["Ga", 0.3324, 0.1686, 0.9992], ["Ga", 0.5002, 0.5006, 0.0009], ["Ga", 0.6651, 0.834, 0.0005], ["Ga", 0.5, 0.0021, 0.9995], ["Ga", 0.6679, 0.3343, 0.0016], ["Ga", 0.8342, 0.6673, 0.0014], ["Ga", 0.8323, 0.1669, 0.0002], ["N", 0.1664, 0.6679, 0.0123], ["N", 0.3329, 0.0016, 0.0117], ["N", 0.167, 0.1672, 0.0125], ["N", 0.3317, 0.4988, 0.012], ["N", 0.4985, 0.8352, 0.0127], ["N", 0.4996, 0.3327, 0.0128], ["N", 0.6673, 0.6677, 0.0131], ["N", 0.8338, 0.0011, 0.0123], ["N", 0.6657, 0.1664, 0.0132], ["N", 0.8338, 0.501, 0.0134], ["N", 0.0011, 0.8346, 0.0128], ["N", 0.9993, 0.3337, 0.0121], ["Ga", 0.1668, 0.6672, 0.0508], ["Ga", 0.3333, 0.0003, 0.0505], ["Ga", 0.167, 0.1672, 0.0508], ["Ga", 0.3325, 0.4995, 0.0506], ["Ga", 0.4995, 0.8337, 0.0509], ["Ga", 0.4995, 0.3329, 0.0512], ["Ga", 0.6667, 0.6668, 0.0514], ["Ga", 0.8336, 0.0002, 0.051], ["Ga", 0.6663, 0.1661, 0.0513], ["Ga", 0.8337, 0.5002, 0.0516], ["Ga", 0.0007, 0.8338, 0.0511], ["Ga", 0.0003, 0.3334, 0.0507], ["N", 0.0, 0.5, 0.0638], ["N", 0.1667, 0.8333, 0.0638], ["N", 0.0, 0.0, 0.0638], ["N", 0.1667, 0.3333, 0.0638], ["N", 0.3333, 0.6667, 0.0638], ["N", 0.3333, 0.1667, 0.0638], ["N", 0.5, 0.5, 0.0638], ["N", 0.6667, 0.8333, 0.0638], ["N", 0.5, 0.0, 0.0638], ["N", 0.6667, 0.3333, 0.0638], ["N", 0.8333, 0.6667, 0.0638], ["N", 0.8333, 0.1667, 0.0638], ["Ga", 0.0, 0.5, 0.1024], ["Ga", 0.1667, 0.8333, 0.1024], ["Ga", 0.0, 0.0, 0.1024], ["Ga", 0.1667, 0.3333, 0.1024], ["Ga", 0.3333, 0.6667, 0.1024], ["Ga", 0.3333, 0.1667, 0.1024], ["Ga", 0.5, 0.5, 0.1024], ["Ga", 0.6667, 0.8333, 0.1024], ["Ga", 0.5, 0.0, 0.1024], ["Ga", 0.6667, 0.3333, 0.1024], ["Ga", 0.8333, 0.6667, 0.1024], ["Ga", 0.8333, 0.1667, 0.1024], ["N", 0.1667, 0.6667, 0.1151], ["N", 0.3333, 1.0, 0.1151], ["N", 0.1667, 0.1667, 0.1151], ["N", 0.3333, 0.5, 0.1151], ["N", 0.5, 0.8333, 0.1151], ["N", 0.5, 0.3333, 0.1151], ["N", 0.6667, 0.6667, 0.1151], ["N", 0.8333, 1.0, 0.1151], ["N", 0.6667, 0.1667, 0.1151], ["N", 0.8333, 0.5, 0.1151], ["N", 0.0, 0.8333, 0.1151], ["N", 1.0, 0.3333, 0.1151], ["Ga", 0.1667, 0.6667, 0.1537], ["Ga", 0.3333, 1.0, 0.1537], ["Ga", 0.1667, 0.1667, 0.1537], ["Ga", 0.3333, 0.5, 0.1537], ["Ga", 0.5, 0.8333, 0.1537], ["Ga", 0.5, 0.3333, 0.1537], ["Ga", 0.6667, 0.6667, 0.1537], ["Ga", 0.8333, 1.0, 0.1537], ["Ga", 0.6667, 0.1667, 0.1537], ["Ga", 0.8333, 0.5, 0.1537], ["Ga", 0.0, 0.8333, 0.1537], ["Ga", 1.0, 0.3333, 0.1537], ["N", 0.0, 0.5, 0.1663], ["N", 0.1667, 0.8333, 0.1663], ["N", 0.0, 0.0, 0.1663], ["N", 0.1667, 0.3333, 0.1663], ["N", 0.3333, 0.6667, 0.1663], ["N", 0.3333, 0.1667, 0.1663], ["N", 0.5, 0.5, 0.1663], ["N", 0.6667, 0.8333, 0.1663], ["N", 0.5, 0.0, 0.1663], ["N", 0.6667, 0.3333, 0.1663], ["N", 0.8333, 0.6667, 0.1663], ["N", 0.8333, 0.1667, 0.1663], ["Ga", 0.0, 0.5, 0.2049], ["Ga", 0.1667, 0.8333, 0.2049], ["Ga", 0.0, 0.0, 0.2049], ["Ga", 0.1667, 0.3333, 0.2049], ["Ga", 0.3333, 0.6667, 0.2049], ["Ga", 0.3333, 0.1667, 0.2049], ["Ga", 0.5, 0.5, 0.2049], ["Ga", 0.6667, 0.8333, 0.2049], ["Ga", 0.5, 0.0, 0.2049], ["Ga", 0.6667, 0.3333, 0.2049], ["Ga", 0.8333, 0.6667, 0.2049], ["Ga", 0.8333, 0.1667, 0.2049], ["N", 0.1667, 0.6667, 0.2175], ["N", 0.3333, 1.0, 0.2175], ["N", 0.1667, 0.1667, 0.2175], ["N", 0.3333, 0.5, 0.2175], ["N", 0.5, 0.8333, 0.2175], ["N", 0.5, 0.3333, 0.2175], ["N", 0.6667, 0.6667, 0.2175], ["N", 0.8333, 1.0, 0.2175], ["N", 0.6667, 0.1667, 0.2175], ["N", 0.8333, 0.5, 0.2175], ["N", 0.0, 0.8333, 0.2175], ["N", 1.0, 0.3333, 0.2175], ["H", 0.3333, 1.0, 0.2376], ["H", 0.1667, 0.1667, 0.2376], ["H", 0.3333, 0.5, 0.2376], ["H", 0.5, 0.8333, 0.2376], ["H", 0.6667, 0.6667, 0.2376], ["H", 0.6667, 0.1667, 0.2376], ["H", 0.8333, 0.5, 0.2376], ["H", 0.0, 0.8333, 0.2376], ["H", 1.0, 0.3333, 0.2376], ["O", 0.4715, 0.8263, 0.8805], ["Sc", 0.6716, 0.6793, 0.9427], ["O", 0.815, 0.3433, 0.9225], ["O", 0.4837, 0.8233, 0.6317], ["Sc", 0.1581, 0.1966, 0.9355], ["O", 0.5206, 0.4965, 0.9648], ["O", 0.1473, 0.3076, 0.9628], ["Nb", 0.8612, 0.935, 0.6999], ["O", 0.6725, 0.8057, 0.5893], ["O", 0.9753, 0.9948, 0.5893], ["O", 0.1326, 0.0526, 0.8071], ["O", 0.3374, 0.6757, 0.5907], ["Nb", 0.6253, 0.784, 0.8821], ["O", 0.9897, 0.5141, 0.9639], ["Sc", 0.3332, 0.9992, 0.9329], ["O", 0.5584, 0.5921, 0.7713], ["O", 0.3368, 0.3397, 0.7979], ["Nb", 0.0069, 0.8535, 0.9408], ["O", 0.4061, 0.6805, 0.8108], ["O", 0.5045, 0.0014, 0.5894], ["O", 0.7592, 0.9419, 0.7993], ["O", 0.9213, 0.0687, 0.8419], ["Nb", 0.4945, 0.4069, 0.7763], ["Sc", 0.4922, 0.827, 0.9418], ["O", 0.6765, 0.6969, 0.6361], ["O", 0.4555, 0.3374, 0.7416], ["O", 0.8356, 0.9884, 0.6318], ["Nb", 0.3221, 0.1299, 0.6492], ["O", 0.3168, 0.1743, 0.5888], ["O", 0.3328, 0.4951, 0.6295], ["O", 0.0829, 0.2073, 0.8985], ["Nb", 0.6817, 0.1771, 0.941], ["O", 0.6152, 0.3614, 0.7942], ["O", 0.0144, 0.3757, 0.8647], ["O", 0.6339, 0.8104, 0.8432], ["O", 0.5577, 0.5518, 0.8262], ["Sc", 0.9818, 0.649, 0.6148], ["O", 0.2395, 0.3139, 0.8488], ["O", 0.3702, 0.0244, 0.8899], ["O", 0.6423, 0.2167, 0.8659], ["O", 0.0106, 0.5111, 0.5915], ["Nb", 0.8465, 0.5079, 0.9398], ["O", 0.1611, 0.8438, 0.9624], ["O", 0.3178, 0.5715, 0.8592], ["O", 0.5516, 0.7157, 0.9179], ["O", 0.3345, 0.9708, 0.6372], ["O", 0.2966, 0.3853, 0.6908], ["Nb", 0.5268, 0.0371, 0.8793], ["Nb", 0.4891, 0.3451, 0.94], ["O", 0.0379, 0.3203, 0.6384], ["Nb", 0.6653, 0.1623, 0.6032], ["O", 0.441, 0.1972, 0.8325], ["O", 0.859, 0.767, 0.6855], ["Nb", 0.2527, 0.1601, 0.8336], ["Sc", 0.4972, 0.6568, 0.6127], ["O", 0.9014, 0.8198, 0.8531], ["O", 0.6184, 0.0348, 0.9149], ["O", 0.6155, 0.4895, 0.6816], ["Sc", 0.9997, 0.1634, 0.6144], ["Sc", 0.6163, 0.7358, 0.801], ["O", 0.4623, 0.285, 0.6354], ["Nb", 0.8428, 0.8378, 0.6111], ["Nb", 0.32, 0.8236, 0.6157], ["O", 0.1744, 0.5051, 0.9107], ["Sc", 0.9809, 0.0226, 0.8754], ["O", 0.8418, 0.6692, 0.9645], ["Nb", 0.755, 0.6216, 0.6619], ["Nb", 0.6447, 0.2949, 0.8293], ["O", 0.7781, 0.9509, 0.888], ["Sc", 0.3477, 0.3367, 0.6089], ["Sc", 0.1585, 0.4852, 0.6152], ["O", 0.5058, 0.0129, 0.9624], ["O", 0.3549, 0.158, 0.684], ["O", 0.6675, 0.137, 0.6384], ["O", 0.8579, 0.9305, 0.7336], ["O", 0.7329, 0.2099, 0.816], ["O", 0.9609, 0.8108, 0.6327], ["O", 0.49, 0.5034, 0.5885], ["O", 0.3413, 0.1862, 0.9623], ["O", 0.1659, 0.0477, 0.8611], ["Sc", 0.6615, 0.9567, 0.6511], ["O", 0.1539, 0.3243, 0.5903], ["O", 0.7978, 0.1566, 0.9642], ["Sc", 0.1367, 0.2808, 0.67], ["O", 0.8501, 0.8081, 0.9214], ["O", 0.5178, 0.9725, 0.8418], ["O", 0.1787, 0.174, 0.6386], ["O", 0.1493, 0.9983, 0.9212], ["O", 0.3236, 0.822, 0.9249], ["O", 0.1729, 0.6716, 0.6323], ["Sc", 0.7333, 0.0337, 0.8295], ["Sc", 0.9303, 0.9315, 0.8161], ["O", 0.1885, 0.8234, 0.5902], ["O", 0.8559, 0.6905, 0.5891], ["O", 0.3309, 0.6743, 0.9636], ["O", 0.768, 0.4826, 0.8415], ["O", 0.6736, 0.497, 0.9262], ["O", 0.0075, 0.1069, 0.6879], ["O", 0.3551, 0.3357, 0.9191], ["O", 0.0055, 0.9907, 0.9637], ["O", 0.5188, 0.1983, 0.9267], ["O", 0.9939, 0.6628, 0.9237], ["Nb", 0.1595, 0.3982, 0.8807], ["O", 0.6953, 0.9238, 0.6864], ["Sc", 0.357, 0.4868, 0.8262], ["Sc", 0.4386, 0.3514, 0.7033], ["Sc", 0.1741, 0.6356, 0.9372], ["O", 0.6693, 0.3186, 0.5897], ["O", 0.6444, 0.815, 0.9649], ["O", 0.827, 0.1635, 0.5897], ["O", 0.7952, 0.7252, 0.8082], ["Nb", 0.3785, 0.7614, 0.8429], ["O", 0.6528, 0.6285, 0.8761], ["Nb", 0.7474, 0.6428, 0.8432], ["O", 0.2257, 0.7637, 0.8402], ["O", 0.6815, 0.3394, 0.9649], ["O", 0.8442, 0.5424, 0.6441]]}, "definitions": "The barrier for holes is the channel's valence edge less the insulator's, and that for electrons is the insulator's conduction edge less the channel's. By our own rule, the glass's valence edge passes over one filled level for every 20 anions, which in oxides usually puts it 0.2 to 0.7 eV under the highest, and with nitrogen can put it further. Its conduction edge passes over up to as many empty levels that are spread over fewer than ten atoms.", "run_times": ["r²SCAN and HSE06 on the channel's crystal (4 atoms): 11 s on 16 vCPUs (Intel Xeon).", "melt, quench and vibrations of the glass with PET-MAD, 6 runs (102 atoms): 2,188 to 2,890 s each on 4 vCPUs (AMD EPYC).", "r²SCAN relaxation of the glass in the DFT code, 6 runs (102 atoms): 242 to 482 s each on 16 vCPUs (AMD EPYC).", "levels of the glass in the DFT code, once with HSE06 and twice with dielectric-dependent PBE0, 6 runs (102 atoms): 262 to 445 s each on 16 vCPUs (AMD EPYC, Intel Xeon).", "melt and quench of the insulator on the channel with PET-MAD, 10 runs (285 atoms): 1,416 to 2,450 s each on 16 vCPUs (AMD EPYC).", "r²SCAN relaxation of the stack in the DFT code, 10 runs (375 atoms): 530 to 1,144 s each on 16 vCPUs (AMD EPYC, Intel Xeon)."]}